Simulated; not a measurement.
{"formula": "Cr2HfS4", "space_group": "C2/m", "property": "electric field gradients and quadrupole couplings", "method": {"name": "r²SCAN", "program": "dft", "known_error": "In our tests on 74 crystals, none a known magnet or with a U, 83 quadrupole couplings lay typically 10% from the measured ones, but small ones can be far off, and in four salts with nearly degenerate d orbitals Fe's Mössbauer splittings were mostly 1.6 to 3 times too large."}, "notes": ["The gradients are for atoms at rest. Vzz is the tensor's principal value of largest size. A coupling is the size of eQVzz/h, for the isotope's tabulated quadrupole moment Q (Stone, IAEA, INDC(NDS)-0833, 2021). A site's number counts its element's sites in the structure's order.", "Spin–orbit coupling is left out, which can move the gradients at and beside Hf. In our tests it moved some heavy elements' by next to nothing, and Bi's in Bi₂Se₃ by over half.", "The gradients are those of the magnetic state, whose order, uneven filling of the orbitals or slight distortion can give a site a gradient or an asymmetry that the structure's symmetry forbids. Where it makes a site's atoms differ, the largest is given. An NQR line leaves out the hyperfine field of that order, which would split it.", "The remaining notes are on the crystal's structure and ground state.", "Without a U, r²SCAN can turn an insulating sulfide or selenide with moments into a metal, as r²SCAN did GaV₄S₈ in our tests, though most such metals had no gap in HSE06 either.", "r²SCAN can give a metal moments that are too large, or that the real one lacks, and can choose the wrong order.", "r²SCAN puts the magnetic metals Cr, Fe and Co too low in energy beside many of their compounds, so this crystal's energy above the hull may be too high."], "caution": "Some of these results are doubtful; see the notes after them.", "values": {"sites": {"Cr": {"Vzz_1e21_V_per_m2": -0.76, "asymmetry": 0.32, "isotope": "53Cr", "quadrupole_coupling_size_MHz": 2.75, "highest_NQR_line_MHz": 1.4}, "Hf": {"Vzz_1e21_V_per_m2": -9.16, "asymmetry": 0.42, "isotope": "177Hf", "quadrupole_coupling_size_MHz": 746, "highest_NQR_line_MHz": 157}, "S1": {"Vzz_1e21_V_per_m2": 0.71, "asymmetry": 0.03, "Vzz_axis": "towards a neighbouring Cr", "isotope": "33S", "quadrupole_coupling_size_MHz": 1.19, "highest_NQR_line_MHz": 0.593}, "S2": {"Vzz_1e21_V_per_m2": -0.82, "asymmetry": 0.05, "Vzz_axis": "at 38° to its shortest bond (to Cr)", "isotope": "33S", "quadrupole_coupling_size_MHz": 1.38, "highest_NQR_line_MHz": 0.688}}}, "structure": {"cell": {"a": 13.25, "b": 3.528, "c": 6.221, "beta": 117.56}, "sites": [["Cr", "4i", 0.263, 0, 0.279], ["Hf", "2a", 0, 0, 0], ["S", "4i", 0.1294, 0, 0.452], ["S", "4i", 0.3646, 0, 0.0258]], "relaxed_in": "r²SCAN", "starting_structure": "a guess, made by putting other elements into another crystal's structure, and relaxing or resizing it with learned potentials"}, "ground_state": {"method": "r²SCAN", "program": "dft", "energy_above_hull_meV_per_atom": 63, "magnetic_order": "ferromagnetic"}, "notes_on_the_results": {"notes": ["By Löwdin's projections, S1's p orbital along the axis of Vzz holds 1.57 electrons, and the two across it 1.58 each on average; S2's p orbital along the axis of Vzz holds 1.59 electrons, and the two across it 1.56 each on average. These counts move charge from anions to cations, so they compare only between sites with like neighbours, and to about 0.03 electron. So small an imbalance says little about the gradient.", "At Cr and Hf, a coarser mesh of k-points may change the gradient by up to a quarter, or by 0.04 × 10²¹ V/m² where it is small."]}, "run_times": {"this_property": ["r²SCAN single point with electric field gradients, 2 runs (7 atoms, spin-polarised): 96 s (1,536 k-points) and 3.2 min (3,072 k-points) on 16 vCPUs.", "r²SCAN single point (7 atoms, 768 k-points, spin-polarised): 65 s on 16 vCPUs (AMD EPYC).", "Together these used 95 vCPU-minutes."]}}